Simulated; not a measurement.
{"formula": "Tl9BiTe6", "space_group": "I4/m", "property": "orbital make-up of the electronic states", "method": {"name": "r²SCAN+rVV10, with Löwdin's projections of the states", "program": "our DFT code", "known_error": "In our tests on 61 crystals, our DFT code and VASP agreed within 0.05 eV on a centre and 1 point on a share nine times in ten, but another choice of orbitals often changes a share by 10 to 60% of itself, and typically moves a centre by 0.1 eV, or by 0.3 for an early metal's d and 0.7 for a metal's p."}, "notes": ["Our DFT code projects the states on free atoms' orbitals, made orthogonal by Löwdin's method, and our own script averages over energy, so counts and shares are approximate.", "A shell's centre is the mean energy of the middle 80% of its filled states, over all its element's atoms, and its marks are the means around their 10% and 90% points. Its count includes its share of the bonds, so a formally empty shell has one too.", "Energies are from the valence-band top, and states are counted down to −17 eV. A shell may have gaps between its marks, so its centre is a mean and needn't be a level. Weight in a distant band can pull a mark far out, and the centre too.", "The shares of the highest filled and the lowest empty state are means over any states that are degenerate with them. Those within 0.3 eV can differ, since a flatter band nearby can outweigh that state.", "The rest of the states lies in shells that aren't named, such as most elements' outer s, or in no orbital, as between the atoms.", "These states are calculated without spin–orbit coupling, which would split Bi 6p, Te 5p and Tl 6p, and could mix or swap the make-up of the band edges.", "The remaining notes are on the crystal's structure and ground state.", "The ground state's two gaps alone don't show whether spin–orbit coupling has inverted the bands.", "Without spin–orbit coupling, the gap in r²SCAN+rVV10 of a compound of Pb, Bi or Po can be far wider than the real one, as it is in PbTe and Bi₂Te₃.", "With spin–orbit coupling a gap in r²SCAN+rVV10 is usually too narrow, unless the bands are inverted, so it needn't be nearer the real one than the gap without."], "structure": {"cell": {"a": 8.878, "c": 13.17}, "sites": [["Tl", "2a", 0, 0, 0], ["Tl", "16i", 0.1426, 0.3495, 0.1595], ["Bi", "2b", 0, 0, 0.5], ["Te", "4e", 0, 0, 0.2596], ["Te", "8h", 0.1742, 0.6526, 0]], "relaxed_in": "r²SCAN+rVV10", "starting_structure": "a calculated one from the Materials Project"}, "values": {"filled_shells": {"Tl 6s": {"electrons_per_atom": 1.8, "centre_eV": -5.13, "lower_mark_eV": -7.1, "upper_mark_eV": -1.3}, "Tl 6p": {"electrons_per_atom": 1.2, "centre_eV": null, "lower_mark_eV": null, "upper_mark_eV": -1.0}, "Bi 6s": {"electrons_per_atom": 2.0, "centre_eV": -10.86, "lower_mark_eV": -12.5, "upper_mark_eV": -4.8}, "Bi 6p": {"electrons_per_atom": 2.5, "centre_eV": null, "lower_mark_eV": null, "upper_mark_eV": -1.7}, "Te 5s": {"electrons_per_atom": 1.8, "centre_eV": -10.58, "lower_mark_eV": -12.1, "upper_mark_eV": -7.3}, "Te 5p": {"electrons_per_atom": 4.3, "centre_eV": -1.94, "lower_mark_eV": -5.1, "upper_mark_eV": -0.6}}, "shares_within_0.3_eV_of_the_valence_band_top_percent": {"Te 5p": 64, "Tl 6s": 21, "Tl 6p": 9, "Bi 6p": 2, "Bi 6s": 1, "Te 5s": 1, "the rest": 1}, "shares_within_0.3_eV_of_the_conduction_band_bottom_percent": {"Tl 6p": 58, "Bi 6p": 15, "Te 5s": 10, "Te 5p": 10, "Tl 6s": 4, "the rest": 3}, "shares_of_the_highest_filled_state_percent": {"Te 5p": 57, "Tl 6s": 28, "Tl 6p": 10, "Te 5s": 2, "Bi 6p": 2, "the rest": 1}, "shares_of_the_lowest_empty_state_percent": {"Tl 6p": 58, "Bi 6p": 18, "Te 5s": 16, "Te 5p": 4, "Tl 6s": 1, "the rest": 4}}, "ground_state": {"method": "r²SCAN+rVV10", "program": "our DFT code", "energy_above_hull_meV_per_atom": 0, "magnetic_order": "none"}, "notes_on_the_results": {"notes": ["Part of Tl 6p lies far down, among the s bands, which pull its lower mark down to −10.9 eV, and can pull its centre too, which comes out at −4.00 eV, so neither is given as a value.", "Part of Bi 6p lies far down, among the s bands, which pull its lower mark down to −8.9 eV, and can pull its centre too, which comes out at −3.56 eV, so neither is given as a value."]}, "run_times": {"this_property": ["Our DFT code, r²SCAN+rVV10 single point with density of states (16 atoms, 5×5×5 k-mesh, 9×9×9 k-mesh for the density of states): 66 s on 16 vCPUs (Intel Xeon)."]}}